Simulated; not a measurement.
{"property": "core-level binding energies and their shifts (XPS)", "surface": "bare β-Ga₂O₃(010)", "species": "Si2H6 (disilane), after a reaction on the surface. It is split into H5Si2 (bonded to the surface's O) and H (bonded to the surface's Ga). Within the adsorbate 1 Si–H bond opened.", "structure_from": "r²SCAN+rVV10 in our DFT code relaxed it, after a search with a learned potential. That search was for the whole adsorbate and met this product on the way, so other products may lie lower, and the barrier to it wasn't calculated. In that functional it lies at -2.73 eV from the clean slab and the free adsorbate.", "series": ["Core levels of the products of the adsorption of Si2H6 on bare oxides, changing the oxide", "Core levels of the products of the adsorption of Si2H6 on β-Ga₂O₃(010), changing how the surface is ended"], "slab": "The slab was cut from the bulk crystal, with 6 planes, of which the lowest 2 are held. Its back is bare and relaxed. Here its cell has 48 Ga, 72 O, 2 Si and 6 H in all, on 1.37 nm², which makes 0.73 of the added species per nm². The clean face is metastable, as a rearranged form of a slab of 120 atoms lies about 1.2 eV lower in r²SCAN+rVV10.", "definition": "A binding energy is the energy that takes one electron out of that atom's core shell, with the other electrons relaxed and the nuclei held, as in the main line of an X-ray photoelectron spectrum (XPS). It counts from the clean face's vacuum level, with the substrate's own lines held where they are on the clean face, as spectra are aligned in practice. A measured spectrum counts from the sample's Fermi level, and so lies several eV lower, so it's the distances between the lines here, the substrate's included, that compare with one. A shift is this line less the other, so that a positive one is a higher binding energy. Its initial-state part is the change in the depth of the shell's Kohn–Sham level without a hole, and its final-state part is the rest, which is negative where the hole is better screened. Satellites, multiplets and vibrations are left out.", "method": "Plane-wave PAW DFT in VASP 6.6.1, in r²SCAN, HSE06 and PBEsol, all on that one structure, with a cutoff of 450 eV, real-space projectors, Gaussian smearing of 0.05 eV, the Γ point, and the Coulomb kernel cut off across the vacuum. The PAW files are Ga_d, O, Si_GW and H. Each energy is the difference of two self-consistent total energies, with and without the hole (ΔSCF). The hole is spherical and has no spin, and the rest of the core is frozen. The runs have no spin. The electron leaves the slab. Our own classical correction turns the thin slab, with a hole in every cell, into a thick solid with one hole. It treats the hole as a charge in a layered dielectric (after Komsa and Pasquarello, Phys. Rev. Lett. 110, 095505, 2013), whose permittivity is the slab's own answer to a field in r²SCAN. With a hole the bands' fillings are held, with few or no empty bands, so VASP's warnings of too few bands and of their order are expected. The energy is minimised until a step gains under 3 meV, or for at most 16 steps (twice, if those still gain over 30), in PBEsol from the ground state's orbitals, and then in each other functional from the last one's. That aims at the state which grows out of the ground state, though where the hole pulls an empty level down, electrons can drift into it. Charges are Bader's, from critic2, and count the hole's own. They're only a rough guide to a shift, since a hole makes its atom's basin swell, and the border between two atoms of one element moves easily. So a species' gain of Bader electrons overstates what the hole draws from the slab, most of all where its atom is bonded to the surface. A bond here is a distance within about 0.4 Å of the sum of two covalent radii. For H that is 0.3 Å, so a line's fragment may be named without an H that bridges to the surface.", "scale": "The calculation gives only differences, so each functional is made to match one measured line of each element, which no shift depends on: Si 2p3/2 at 107.1 eV in SiH4 gas (our estimate from the 107.3 eV that Ozaki et al., 2016 give for Si 2p, which we take for the doublet's centre); O 1s at 539.9 eV in H2O gas (as given by Ozaki et al., 2016); Ga 2p3/2 at 1116.4 eV from the Fermi level in gallium (as given by the X-Ray Data Booklet), with HSE06 made to match r²SCAN on GaMe3 gas instead. ", "known_errors": "Our lab check was on OH, water and small molecules on oxides, half of them on TiO₂. r²SCAN missed 14 measured shifts between two lines of one element in one sample by 0.30 eV on average, or 11% of their mean size (HSE06 by 0.31 eV and PBEsol by 0.29 eV), and by 1.1 at most, and had the right sign in 14 of the 14 of 0.2 eV or more. It missed 4 distances between lines of unlike elements by 0.34 eV on average, or 0.16% (HSE06 by 0.26 eV and PBEsol by 0.53 eV), and by 0.5 at most. That met our own marks. It had no case like this one, with such a species on this sort of substrate, so these values' errors may be larger. The scale of Ga is set in a metallic crystal, and carries over to other materials less well. On such scales r²SCAN's binding energies of gases were off from measurements by -0.1 to +0.1 eV for Sn, -1.2 to -0.3 eV for Ti, -1.1 to -0.3 eV for Cr, +0.3 to +0.4 eV for Fe and +0.2 to +0.9 eV for Co (at most 0.3%), and no other element was tested. A distance between such a line and another element's has that error too, and shifts between like compounds should be surer. On the molecules by which we chose the PAW files, r²SCAN's shifts differed on average from those of all-electron PySCF, whose whole core relaxes, by 0.18 eV for Si (7%; 6 molecules; 0.11 eV in the final-state part alone), 0.03 eV for O (2%; 8 molecules; 0.05 eV in the final-state part alone) and 0.04 eV for Ga (2%; 4 molecules; 0.29 eV in the final-state part alone). In tests on a few insulators and semiconductors, a line moved by 0.03 eV on average and 0.16 at most with the holes twice as far apart, at the same coverage (21 holes, in PBEsol); by 0.03 eV on average and 0.10 at most with a thicker slab (9 holes, in PBEsol); by 0.01 eV on average and 0.08 at most with a finer k-mesh (15 holes, in PBEsol); by 0.03 eV on average and 0.13 at most with a cutoff of 600 eV and exact projectors (9 holes, in r²SCAN). Between our thin slabs of one compound, the distance of the substrate's own lines from each other varies by up to about 0.4 eV (0.7 in SrTiO₃). No shift of a surface species from a free molecule was checked against measurements, and such a one also has the error of the face's vacuum level. The lines are for this coverage, and include the field of the species in the other cells. In three PBEsol tests outside metals, a quarter of the coverage moved a line by 0.14 to 0.37 eV, or 14 to 27% of the species' change to the vacuum level. A line also depends on its structure: bonds 0.02 Å shorter moved one molecule's Hf 4f by 0.22 eV.", "substrate": {"about": "Its own lines are of a hole on one atom near the clean slab's middle, which is only 4 Å under its outermost atoms, moved by their initial-state shifts to the mean of that element's atoms there.", "binding_energy_eV": {"Ga 2p3/2": {"r²SCAN": 1123.11, "HSE06": 1123.21, "PBEsol": 1122.89}, "O 1s": {"r²SCAN": 536.34, "HSE06": 536.29, "PBEsol": 536.42}}, "standard_deviation_of_those_atoms'_levels_in_r²SCAN_eV": {"Ga": 0.11, "O": 0.21}, "electronic_permittivity_in_the_slab's_middle_in_r²SCAN": 3.9, "change_of_the_vacuum_level_from_the_clean_face's_in_r²SCAN_eV": -0.56}, "lines": [{"line": "Si 2p3/2", "atom": "Si1", "which_is": "Si in H5Si2, bonded to 2 H and Si, and to O of the surface", "atoms_like_it_with_itself": 1, "bond_lengths_ang": {"H": [1.49, 1.49], "Si": [2.34], "surface O": [1.66]}, "height_over_the_clean_face's_outermost_heavy_atom_ang": 1.5, "binding_energy_eV": {"r²SCAN": 107.14, "HSE06": 107.21, "PBEsol": 107.05}, "shifts": [{"from": "free Si2H6's Si bonded to 3 H and Si", "eV": {"r²SCAN": 0.56, "HSE06": 0.62, "PBEsol": 0.43}, "initial-state_part_in_r²SCAN_eV": 1.85, "final-state_part_in_r²SCAN_eV": -1.29}], "in_r²SCAN": {"bader_charge_without_and_with_the_hole_e": [2.27, 1.3], "species'_gain_of_bader_electrons_with_the_hole": 0.34, "correction_for_the_hole's_images_already_included_eV": 2.41}}, {"line": "Si 2p3/2", "atom": "Si2", "which_is": "Si in H5Si2, bonded to 3 H and Si", "atoms_like_it_with_itself": 1, "bond_lengths_ang": {"H": [1.48, 1.48, 1.53], "Si": [2.34]}, "height_over_the_clean_face's_outermost_heavy_atom_ang": 2.4, "binding_energy_eV": {"r²SCAN": 106.83, "HSE06": 106.96, "PBEsol": 106.75}, "shifts": [{"from": "free Si2H6's Si bonded to 3 H and Si", "eV": {"r²SCAN": 0.25, "HSE06": 0.36, "PBEsol": 0.13}, "initial-state_part_in_r²SCAN_eV": 1.67, "final-state_part_in_r²SCAN_eV": -1.42}], "in_r²SCAN": {"bader_charge_without_and_with_the_hole_e": [1.76, 0.83], "species'_gain_of_bader_electrons_with_the_hole": 0.24, "correction_for_the_hole's_images_already_included_eV": 2.49}}, {"line": "O 1s", "atom": "O3", "which_is": "surface O bonded to 2 Ga, and to Si of the species", "atoms_like_it_with_itself": 1, "bond_lengths_ang": {"Ga": [1.96, 2.0], "species Si": [1.66]}, "height_over_the_clean_face's_outermost_heavy_atom_ang": 0.0, "binding_energy_eV": {"r²SCAN": 537.44, "HSE06": 537.38, "PBEsol": 537.45}, "shifts": [{"from": "the substrate's own line", "eV": {"r²SCAN": 1.1, "HSE06": 1.09, "PBEsol": 1.02}, "initial-state_part_in_r²SCAN_eV": 0.84, "final-state_part_in_r²SCAN_eV": 0.26}], "in_r²SCAN": {"bader_charge_without_and_with_the_hole_e": [-1.48, -0.89], "correction_for_the_hole's_images_already_included_eV": 2.27}}, {"line": "Ga 2p3/2", "atom": "Ga4", "which_is": "surface Ga bonded to H and 3 O", "atoms_like_it_with_itself": 1, "bond_lengths_ang": {"H": [1.53], "O": [1.84, 1.85, 1.96]}, "height_over_the_clean_face's_outermost_heavy_atom_ang": 0.1, "binding_energy_eV": {"r²SCAN": 1123.25, "HSE06": 1123.28, "PBEsol": 1123.06}, "shifts": [{"from": "the substrate's own line", "eV": {"r²SCAN": 0.15, "HSE06": 0.07, "PBEsol": 0.17}, "initial-state_part_in_r²SCAN_eV": 0.24, "final-state_part_in_r²SCAN_eV": -0.09}], "in_r²SCAN": {"bader_charge_without_and_with_the_hole_e": [1.63, 2.02], "correction_for_the_hole's_images_already_included_eV": 2.23}}], "agreement_of_the_functionals": {"shifts_whose_sign_they_agree_on": 3, "shifts_whose_sign_they_disagree_on": 0, "other_shifts_within_0.1_eV_of_zero_in_one_or_more": 1, "their_mean_span": "0.15 eV, or 29% of the shifts' mean size"}, "clean_face's_top_atoms'_binding_energies_in_r²SCAN_eV": ["O bonded to 2 Ga, 0.0 Å deep: 535.48", "Ga bonded to 3 O, 0.4 Å deep: 1123.61", "O bonded to 3 Ga, 0.0 Å deep: 536.66", "Ga bonded to 4 O, 0.4 Å deep: 1123.31", "Ga bonded to 6 O, 1.5 Å deep: 1123.10", "O bonded to 4 Ga, 1.7 Å deep: 536.50", "Ga bonded to 4 O, 1.5 Å deep: 1122.93", "O bonded to 3 Ga, 1.7 Å deep: 536.18"], "structure": {"about": "In Å, with z along the outward normal. The atoms with lines are numbered, and the rest of the species and the slab's nearest atoms follow.", "cell_ang": [[11.595, 0.0, 0.0], [-2.913, 11.854, 0.0], [0.0, 0.0, 22.0]], "atoms": ["Si1 0.00 0.00 0.00", "Si2 1.29 -1.72 0.94", "O3 -0.49 -0.53 -1.50", "Ga4 -2.17 -1.54 -1.42", "H -1.24 0.24 0.78", "H 0.72 1.30 -0.07", "H 2.72 -1.42 1.18", "H 1.32 -2.75 -0.19", "H 0.73 -2.47 2.09", "H -2.20 -2.33 -0.10", "O -3.47 -0.26 -1.63", "O -2.03 -2.49 -3.01", "Ga 0.92 -3.84 -1.70", "Ga 0.78 -0.63 -3.05", "Ga 2.36 1.63 -1.89", "O 2.25 -0.25 -1.52", "O 2.44 -4.80 -1.54", "O 0.94 1.34 -3.13", "O 0.98 -2.54 -3.02", "O -0.51 3.49 -1.49", "O -0.65 -4.54 -1.49", "O 2.35 3.36 -1.48", "O -0.40 -0.64 -4.54", "O -2.06 1.46 -3.26", "Ga -2.02 -1.51 -4.58", "O -4.74 -2.61 -3.03", "Ga -1.80 -4.42 -2.93", "Ga 3.84 -1.05 -1.87", "Ga -4.97 -0.65 -2.93", "Ga -0.56 2.49 -2.99", "Ga -3.37 1.56 -1.92", "O -3.34 -4.84 -1.49"]}, "run_times": ["the ground state of a slab in VASP, in PBEsol and then r²SCAN and then HSE06, with its answer to a field (128 atoms): 3,884 s on 16 vCPUs (AMD EPYC).", "a core hole of a slab in VASP, in PBEsol and then r²SCAN and then HSE06, 4 runs (128 atoms): 2,130 to 3,000 s each on 16 vCPUs (AMD EPYC, Intel Xeon)."]}